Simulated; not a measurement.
{"step": "NiCp(NO)* → Ni(NO)* + (Cp)*", "covered_by": "Ni*, 18 in the cell, or 15.6 a nm²", "abbreviations": {"Cp": "cyclopentadienyl, C5H5"}, "face": "NiSi₂(111)", "about": "Part of a network of reactions for the thermal atomic layer deposition of NiSi2 on itself. The slab was cut from the crystal at rev-vdW-DF2's lattice (a = 5.437 Å), and is 10.9 Å thick, with its lowest 50% of atoms held and Si outermost. In rev-vdW-DF2 it had the lowest surface energy of 18 endings of 9 low-index faces that aren't polar, each in its smallest cell, at chemical potentials midway between those of the film's equilibria with its two neighbouring solids. In rev-vdW-DF2's tests of this slab with Cl, CO and an adatom, a finer k-mesh than the energies' moved an energy of adsorption by up to 0.02 eV (2.5%), a wider cell (where the site was the same) by 0.009 eV (1.1%), and more held layers by 0.01 eV (1.2%), where the percentages are of those energies' mean size.", "method": "Plane-wave PAW DFT in our DFT code. rev-vdW-DF2 made the structures and vibrations, from starts that learned potentials proposed, and r²SCAN+rVV10, optB88-vdW and RPBE are single points on those structures. optB88-vdW is close kin to rev-vdW-DF2, so their agreement shows little. RPBE has no dispersion, so it binds large fragments too weakly, to the slab and to each other. A star marks what is adsorbed. Energies are electronic, with no zero-point energy unless they say so. PET-MAD ran with D3 dispersion. The slab is Ni36Si72, with its lowest 54 atoms held, in a cell of 1.15 nm² by 30 Å, with a dipole correction. Its k-mesh is 2×2 shifted for structures and 3×3 shifted for energies, which are extrapolated from a Gaussian smearing of 0.2 eV. Each energy had a search for lower electronic states. rev-vdW-DF2's also tested for a magnet, and the other methods have spin only where it found one. But r²SCAN+rVV10, which favours magnets, was tried with spin on this layer in any case. In a bond or a structure the slab's atoms are marked (s) and the layer's (l), and z is from the slab's highest atom under the layer alone. Atoms count as bonded within 1.22 times the sum of their covalent radii plus 0.1 Å, and hollows of different stacking aren't told apart. Wavenumbers are with the slab held still, so by the reduced mass the stretch of a bond to one of its atoms is too low, by up to about half where that atom is much the lighter. The layer is held still too, so the stretch of a heavy atom's bond to one of its light atoms can be several times too low. The layer serves as the surface. Its atoms stay near their places in the lowest arrangement found in which all touch the slab, and none of the slab's moves by over about 1.8 Å. Each energy is taken against that layer alone. Whatever the equation names is added to the whole layer. Whether such a layer would form, or last at a process's temperature, isn't tested here. Each reactant and product is at its lowest found, in a cell of its own with the whole layer.", "the_layer_alone_in_rev-vdW-DF2": {"copies_by_their_bonds": {"Ni to 3 Ni and 4 Si": 9, "Ni to 1 Ni and 3 Si": 9}, "contacts_of_bonding_length_between_copies": {"Ni–Ni": 27}, "it_rebuilds_the_face": "It moves atoms of the slab by up to about 1.4 Å."}, "search": "The learned potential PET-MAD began 32 scans, and refined the lowest. DFT tried 2 of its lowest paths, and a lower one may exist. Moves between sites are taken to be faster than the step.", "known_errors": ["Against 15 barriers of small molecules on Ru, Rh, Ir and NiAl, derived from measurements (three are those of functionals that match molecular beams, one of them RPBE), the mean absolute error was 0.41 eV (46% of the mean size) in rev-vdW-DF2, 0.50 (55%) in r²SCAN+rVV10, 0.35 (39%) in optB88-vdW and 0.16 (18%) in RPBE. On average rev-vdW-DF2 put the 7 from the gas 0.56 eV (77%) too low, the 5 splittings on the surface 0.29 eV (31%) too low and the 3 recombinations 0.28 eV (22%) too high. In rev-vdW-DF2, 29 differences between them of over 0.2 eV (0.87 on average) were 58% off, and 86% had the right sign. So rev-vdW-DF2 missed our pass mark (0.2 eV and 25%, with differences under 50% off and 85% right in sign). RPBE met it. Trends between faces are barely tested. No measured case had a halogen, a precursor or a large ligand, or was on Mo or a silicide.", "In all 26 whole reactions that were checked against tabulated enthalpies (of metal halides, carbonyls and RuO₄), all four methods put the way from the gaseous precursor to the film too far uphill, by a mean 1.6 to 1.9 eV a molecule (47% to 57% of the mean size). Their spread doesn't show this error, and how it's shared among the steps is unknown.", "That check is of clean faces. Among spectators only two values were checked, water's binding among O on Ru and CO's barrier to burning among O on Rh (with 0.44 of a layer, against the measured 0.5), and the mean absolute error was 0.18 eV (20% of the mean size) in rev-vdW-DF2, 0.33 (37%) in r²SCAN+rVV10, 0.18 (21%) in optB88-vdW and 0.27 (30%) in RPBE. These are too few for a pass.", "A lower arrangement may exist. A fragment that is no step's reactant has seldom had such a start.", "Of 161 random states and tops on covered faces, a search twice as long from another seed found one lower by over 0.1 eV for 29 (18%), by 1.12 eV at most, and only a higher one for 25. It found one for 1 of the 2 that had none.", "In 14 random cases with no spin in the narrower cells, VASP's r²SCAN+rVV10 gave the saddles' heights over their two ends within 0.008 eV of this program's on average (1.0% of their mean size), and 0.04 eV at worst."], "outcome": "The top is a saddle that was converged on DFT's forces, with a negative curvature along its mode. DFT relaxations from its two sides gave the structures before and after it. Those could stop at 0.05 eV/Å, so either may be a shelf and no true minimum.", "top_above_the_reactants_eV": {"covered": {"rev-vdW-DF2": 0.55, "r²SCAN+rVV10": 0.54, "optB88-vdW": 0.57, "RPBE": 0.65, "range": "0.11 eV, 19% of their mean size (0.03 eV without RPBE)"}, "clean": {"rev-vdW-DF2": 0.23, "r²SCAN+rVV10": 0.38, "optB88-vdW": 0.29, "RPBE": 0.17}}, "top_above_the_free_molecule_eV": {"covered": {"rev-vdW-DF2": -2.04, "r²SCAN+rVV10": -2.48, "optB88-vdW": -1.88, "RPBE": -0.2, "range": "2.28 eV, 138% of their mean size (0.60 eV without RPBE)", "signs": "agree"}, "clean": {"rev-vdW-DF2": -1.31, "r²SCAN+rVV10": -1.46, "optB88-vdW": -1.43, "RPBE": -0.02}}, "rise_of_the_top_from_the_clean_face_eV": {"rev-vdW-DF2": -0.73, "r²SCAN+rVV10": -1.02, "optB88-vdW": -0.45, "RPBE": -0.19, "range": "0.83 eV, 139% of their mean size (0.57 eV without RPBE)", "signs": "agree"}, "rates": {"about": "By transition-state theory, at kT/h over the highest in free energy of the top and the two sides, with no tunnelling, diffusion or count of equivalent paths. Where two fragments meet, a constant is per site, and is to be multiplied by both coverages. The adsorbate's atoms vibrate harmonically on a rigid slab, with imaginary modes and those under 50 cm⁻¹ raised to that, which understates the entropy of what is loosely bound. They leave out the layer's own vibrations and the entropy of its arrangements. The products apart have no energy here, so no rise to them is counted.", "°C": [200, 300, 400], "forward": {"rev-vdW-DF2_zero_point_change_to_the_top_eV": 0.02, "rev-vdW-DF2_prefactor_over_the_top_at_300_°C_per_s": "1.9e+12", "log10_rate_constant_per_s": {"rev-vdW-DF2": [6.2, 7.3, 8.1], "r²SCAN+rVV10": [6.3, 7.3, 8.1], "optB88-vdW": [6.0, 7.1, 7.9], "RPBE": [5.1, 6.4, 7.3], "range": [1.2, 0.9, 0.8], "range_without_RPBE": [0.3, 0.2, 0.2]}}, "from_the_gas": {"about": "Of an ideal gas that is trapped at every collision, and then either leaves or takes this step, on 15 sites a nm².", "collisions_per_site_and_s_at_10_Pa": [6500.0, 5900.0, 5500.0], "log10_chance_per_collision": {"rev-vdW-DF2": [0.0, 0.0, 0.0], "r²SCAN+rVV10": [0.0, 0.0, 0.0], "optB88-vdW": [0.0, 0.0, 0.0], "RPBE": [-2.9, -3.2, -3.4], "range": [2.9, 3.2, 3.4], "range_without_RPBE": [0.0, 0.0, 0.0]}}}, "in_rev-vdW-DF2": {"apart": {"NiCp(NO)*": "Ni to 4 Ni and 2 Si; C to 1 Ni (×3); H to 1 Ni; N to 1 Ni"}, "along_the_path": {"before": {"eV_against_the_top_on_the_structures_mesh": -0.11, "parting_Ni1–C10_Å": 2.17, "bonded": "Ni to 3 Ni and 1 Si; C to 1 Ni (×5); N to 1 Ni"}, "top": {"eV_against_the_top_on_the_structures_mesh": 0.0, "parting_Ni1–C10_Å": 2.92, "bonded": "Ni to 4 Ni and 1 Si; C to 1 Ni (×4); N to 1 Ni"}, "after": {"eV_against_the_top_on_the_structures_mesh": -0.07, "parting_Ni1–C10_Å": 3.24, "bonded": "Ni to 3 Ni and 1 Si; C to 1 Ni (×5); N to 1 Ni"}}, "at_the_top": {"bonds_to_the_slab_Å": {"Ni1–Si(s)": [2.24], "Ni1–Ni(l)": [2.38, 2.39, 2.4, 2.76], "C2–Ni(l)": [2.15], "C4–Ni(l)": [2.17], "C6–Ni(l)": [2.09], "C10–Ni(l)": [2.08], "N12–Ni(l)": [1.78]}, "own_bonds_Å": {"C2–C4": 1.41, "C4–C6": 1.47, "C6–C8": 1.43, "C2–C10": 1.48, "C8–C10": 1.44, "Ni1–N12": 1.79, "N12–O13": 1.2}, "bader_charge_e": -0.65, "bader_charges_e": {"Ni1": 0.1, "C2": -0.11, "C4": -0.1, "C6": -0.14, "C8": -0.08, "C10": -0.14, "N12": -0.07, "O13": -0.4}, "work_function_eV": {"the_layer_alone": 4.96, "with_it": 4.62}, "wavenumbers_cm-1": "71i 70 115 125 149 158 198 216 221 267 286 294 418 511 574 577 651 685 728 768 783 848 849 935 962 1003 1029 1053 1223 1271 1298 1352 1391 1573 3020 3054 3096 3115 3126", "structure_Å": "Ni1 0.00 0.00 1.34; C2 -3.14 -1.29 2.53; H3 -2.52 -2.12 2.89; C4 -4.54 -1.28 2.50; H5 -5.19 -2.11 2.80; C6 -5.01 0.12 2.48; H7 -5.96 0.41 2.91; C8 -3.84 0.94 2.56; H9 -3.84 2.00 2.78; C10 -2.66 0.11 2.53; H11 -1.80 0.39 3.15; N12 0.09 -1.54 2.25; O13 0.09 -1.73 3.44; Si(s) 0.15 -0.12 -0.89; Ni(l) -0.01 2.08 -0.47; Ni(l) -2.11 0.96 0.72; Ni(l) 1.99 1.00 0.51; Ni(l) 0.12 -2.28 0.63; Ni(l) -3.78 -2.11 0.65; Ni(l) -5.52 0.95 0.63"}}, "notes": ["NiCp(NO)* is bound differently on the clean face (Ni to 1 Si; N to 1 Ni and 1 Si; O to 1 Si), so the two faces' values are of unlike states."], "notes_on_the_results": {"doubts": ["The top moves an atom of the slab or the layer by 0.89 Å, so it doesn't simply lie on the face as that was cut."]}, "run_times": ["a search for a fragment's layers with the learned potential PET-MAD (135 atoms): 3,081 s on 16 vCPUs (AMD EPYC).", "anneals by molecular dynamics, and relaxations with a learned potential, and not DFT (126 atoms): 50 s on one shared H100.", "relaxations with a learned potential, and not DFT (126 atoms): 1 s on one shared H100.", "rev-vdW-DF2 relaxation of a slab in our DFT code, 3 runs (126 atoms): 175 to 329 s each on 16 vCPUs (AMD EPYC, Intel Xeon).", "rev-vdW-DF2 single point on a slab in our DFT code, with a search for lower electronic states, 4 runs (126 to 139 atoms): 41 to 895 s each on 16 vCPUs (AMD EPYC, Intel Xeon).", "a search for a fragment's poses with the learned potential PET-MAD (139 atoms): 1,895 s on 16 vCPUs (AMD EPYC).", "a search for a step's saddles with the learned potential PET-MAD (139 atoms): 3,237 s on 16 vCPUs (AMD EPYC).", "rev-vdW-DF2 search for a saddle and its ends in our DFT code, with the learned potential PET-MAD choosing the steps (139 atoms): 3,021 s on 16 vCPUs (Intel Xeon).", "r²SCAN+rVV10 single point on a slab in our DFT code, with a search for lower electronic states, 2 runs (126 to 139 atoms): 452 to 1,937 s each on 16 vCPUs (Intel Xeon).", "optB88-vdW single point on a slab in our DFT code, with a search for lower electronic states, 2 runs (126 to 139 atoms): 110 to 263 s each on 16 vCPUs (Intel Xeon).", "RPBE single point on a slab in our DFT code, with a search for lower electronic states, 2 runs (126 to 139 atoms): 60 to 103 s each on 16 vCPUs (AMD EPYC, Intel Xeon).", "r²SCAN+rVV10 single point on a slab in our DFT code, with a search for lower electronic states, 2 runs (126 to 139 atoms): 441 to 729 s each on 32 vCPUs (AMD EPYC, Intel Xeon).", "rev-vdW-DF2 force constants of an adsorbate by finite differences in our DFT code, 3 runs (139 atoms): 600 to 2,041 s each on 16 vCPUs (AMD EPYC, Intel Xeon)."]}